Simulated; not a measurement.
{"formula": "ZnSe", "space_group": "F-43m", "property": "a dopant's or impurity's charge states, levels and formation energy", "of": {"defect": "Be on Zn's site"}, "series": ["Guests on Zn's site in ZnSe (F-43m)", "Be on Zn's site in different crystals"], "results": {"r²SCAN": {"method": {"name": "r²SCAN supercell at one k-point, searched from several starting structures in PBEsol, corrected for its size, and set against HSE06's band edges, with the energies of the states that are stable or nearly so from a larger supercell of 128 atoms", "program": "VASP 6.6.1 for the supercells and the alignment of the band edges, and our DFT code for the host's permittivities, gap in HSE06 and competing phases, with our own scripts for the search, the relaxations and the size correction", "known_error": "As it's run here, against 16 measured levels of s and p elements on a site (12 in Si or Ge), this method was 0.09 eV off on average, or 7% of the gap (34% at worst), where guessing mid-gap is 31% off. That passed our mark. It gave no value for 2 more. The tests of the method as it's run here weren't blind: the calculation, and our rules for which values count, were refined after results on those cases had been seen, though nothing was fitted to them. Formation energies were checked only for 8 interstitial 3d metals in Si, and were 0.43 eV (16%) from measured ones on average, and mostly too low.", "formation_energies": "They are VASP's, all raised by 0.02 eV, which is our DFT code's difference from it on single points at a charge of 0, each with its own elements. That is because VASP's PAW files here are lighter."}, "values": {"host_band_gap_in_HSE06_eV": 2.42, "stable_charges": [0], "transition_levels": [], "formation_energy_with_fermi_level_at_valence_band_top_eV": {"0": 0.17}, "formation_energy_with_fermi_level_in_mid_gap_eV": 0.17, "growth_for_these_energies": {"favours_the_defect": "most", "chemical_potentials_from_elements_at_0_K_eV": {"Be": -0.17, "Zn": 0.0}, "in_equilibrium_with": ["solid BeSe from the Materials Project"]}}, "bader_charges": {"method": "Bader's partition of r²SCAN's density in our DFT code, on VASP's structures and spins, in units of e. They are usually much smaller than formal charges.", "by_the_cell's_charge": {"0": {"guest": 1.64, "atom_that_it_replaces": 0.84, "nearest_neighbours": [{"element": "Se", "count": 4, "mean_charge": -1.04, "in_the_perfect_crystal": -0.84}]}}}, "second_code": {"method": "Our DFT code repeated the stable states in r²SCAN as single points on VASP's structures and spins, with its own PAW files and its own energies of the elements. It then searched each for a lower electronic state, with the spin free and the atoms held. The structures, the band edges, any change in a larger supercell and any hydrogen-like estimate are taken from the first calculation, so those aren't checked.", "formation_energy_from_the_elements_in_mid_gap": {"VASP_eV": -0.02, "dft_eV": 0.0}, "search_by_charge": {"0": "It found no state more than 0.05 eV lower."}}}, "HSE06": {"method": {"name": "HSE06 supercell at one k-point, with the atoms relaxed from where r²SCAN left them after a search in PBEsol, and corrected for its size, with r²SCAN's changes of energy in a larger supercell of 128 atoms", "program": "Our DFT code, after the semilocal runs in VASP 6.6.1, with our own scripts for the search, the relaxations and the size correction", "known_error": "As it's run here, against 18 measured levels of s and p elements on a site (13 in Si or Ge), this method was 0.08 eV off on average, or 9% of the gap (36% at worst), and mostly too high, where guessing mid-gap is 32% off. That passed our mark. The tests of the method as it's run here weren't blind: the calculation, and our rules for which values count, were refined after results on those cases had been seen, though nothing was fitted to them."}, "values": {"host_band_gap_eV": 2.42, "stable_charges": [0], "transition_levels": []}}, "DD-RSH-CAM": {"method": {"name": "DD-RSH-CAM supercell at one k-point, with the atoms relaxed from where r²SCAN left them after a search in PBEsol, and corrected for its size, with r²SCAN's changes of energy in a larger supercell of 128 atoms", "program": "Our DFT code, after the semilocal runs in VASP 6.6.1, with our own scripts for the search, the relaxations and the size correction", "known_error": "As it's run here, against 16 measured levels of s and p elements on a site (13 in Si or Ge), this method was 0.10 eV off on average, or 10% of the gap (42% at worst), and mostly too high, where guessing mid-gap is 31% off. That passed our mark. It gave no value for 2 more. The tests of the method as it's run here weren't blind: the calculation, and our rules for which values count, were refined after results on those cases had been seen, though nothing was fitted to them."}, "values": {"host_band_gap_eV": 3.08, "stable_charges": [0], "transition_levels": []}}}, "agreement": "The functionals r²SCAN, HSE06 and DD-RSH-CAM agree that this defect stays neutral, with no donor or acceptor level. These results aren't independent: the hybrids start from r²SCAN's structures and spins, or from each other's, and try no other charge, and r²SCAN takes HSE06's band edges.", "formation_energy_from_the_elements_in_mid_gap": {"about": "The guest comes from its element at 0 K, and any atom that it replaces returns to its own, so no compound limits their chemical potentials. The Fermi level is in the middle of HSE06's gap, and each method has its own lowest charge there. The elements have r²SCAN's structures and magnetic orders in each method, but for weak moments and moves worth under 0.05 eV, and any change that r²SCAN found in a larger supercell is added in each. Unless it's noted otherwise, the r²SCAN and rev-vdW-DF2 values are VASP's, shifted by our DFT code's difference from it on single points in r²SCAN. The HSE06 value comes from the same code and supercells as its levels, with no dispersion forces. The rev-vdW-DF2 value comes from single points in VASP on r²SCAN's structures and spins, at each charge within 0.5 eV of the lowest in r²SCAN. HSE06's and rev-vdW-DF2's formation energies haven't been checked against measurements.", "r²SCAN": {"program": "VASP, shifted towards our DFT code", "charge": 0, "energy_eV": 0.0}, "HSE06": {"program": "our DFT code", "charge": 0, "energy_eV": 0.01, "by_charge_with_fermi_level_at_valence_band_top_eV": {"0": 0.01}}, "rev-vdW-DF2": {"program": "VASP, shifted towards our DFT code", "charge": 0, "energy_eV": -0.19}, "agreement": {"on_the_sign": "too near zero to tell", "spread_eV": 0.2}}, "explaining_quantities": {"about": "These are for the first supercell, and the charges that came out stable, except those whose energy is only an estimate. Each functional relaxes from the last one's structure, and stops once it's predicted to gain under 8 meV more (16 in r²SCAN, after its first step), so distances may be a few hundredths of an Å off its own minimum, or still the last one's. One k-point can split bonds that should be equal, by as much as 6% for a soft centre in a narrow gap, and so a splitting of that size doesn't show a real distortion. A guest's move off its site may be false too. Orbitals are Kohn–Sham ones at the supercell's one k-point, which misses the band edges, and count from that functional's own valence-band top with no correction for the cell's charge, so they aren't transition levels. The nearest atoms needn't all be bonded.", "host_band_edges_on_r²SCAN's_structure_with_the_mean_potentials_aligned": {"r²SCAN": {"valence_band_top_eV": 0.0, "conduction_band_bottom_eV": 1.86}, "HSE06": {"valence_band_top_eV": -0.34, "conduction_band_bottom_eV": 2.08}}, "host_static_permittivity_in_r²SCAN_principal_values": [9.5, 9.5, 9.5], "r²SCAN": {"moments_and_shares": "within VASP's atomic spheres", "nearest_atoms_of_the_replaced_atom_Å": {"Se": [2.45, 2.45, 2.46, 2.46]}, "by_charge": {"0": {"no_atom_moved_in_this_functional": true, "nearest_atoms_Å": {"Se": [2.29, 2.3, 2.3, 2.3]}, "guest_off_its_site_Å": 0.03, "largest_move_of_a_host_atom_Å": 0.17, "the_cell's_moment_μB": 0, "highest_filled_orbital": {"eV": -0.1, "percent_on_the_guest": 0}, "lowest_empty_orbital": {"eV": 2.91, "percent_on_the_guest": 1}}}}, "HSE06": {"moments_and_shares": "Hirshfeld's and Voronoi's, in our DFT code", "nearest_atoms_of_the_replaced_atom_Å": {"Se": [2.45, 2.45, 2.46, 2.46]}, "by_charge": {"0": {"no_atom_moved_in_this_functional": true, "nearest_atoms_Å": {"Se": [2.29, 2.3, 2.3, 2.3]}, "guest_off_its_site_Å": 0.03, "largest_move_of_a_host_atom_Å": 0.17, "the_cell's_moment_μB": 0, "highest_filled_orbital": {"eV": -0.13, "percent_on_the_guest": 0}, "lowest_empty_orbital": {"eV": 3.53, "percent_on_the_guest": 2}}}}, "DD-RSH-CAM": {"moments_and_shares": "Hirshfeld's and Voronoi's, in our DFT code", "nearest_atoms_of_the_replaced_atom_Å": {"Se": [2.45, 2.45, 2.46, 2.46]}, "by_charge": {"0": {"nearest_atoms_Å": {"Se": [2.27, 2.27, 2.27, 2.27]}, "guest_off_its_site_Å": 0.02, "largest_move_of_a_host_atom_Å": 0.2, "the_cell's_moment_μB": 0, "highest_filled_orbital": {"eV": -0.13, "percent_on_the_guest": 0}, "lowest_empty_orbital": {"eV": 4.17, "percent_on_the_guest": 2}}}}}, "structure": {"host": {"relaxed_in": "r²SCAN", "relaxed_by": "our DFT code", "cell": {"a": 5.667}, "sites": [["Zn", "4a", 0, 0, 0], ["Se", "4c", 0.25, 0.25, 0.25]], "starting_structure": "a measured one from the Crystallography Open Database"}, "defect_in_r²SCAN": {"supercell_vectors_Å": [[-8.5, 0.0, 8.5], [0.0, 8.5, 8.5], [-8.5, 8.5, 0.0]], "the_16_nearest_atoms_from_the_guest_by_charge_Å": {"0": [["Se", 1.31, 1.35, 1.31], ["Se", 1.33, -1.31, -1.34], ["Se", -1.32, 1.34, -1.31], ["Se", -1.34, -1.31, 1.33], ["Zn", 2.8, -2.78, -0.01], ["Zn", -0.01, -2.78, 2.81], ["Zn", 0.0, -2.78, -2.81], ["Zn", -2.81, -2.78, 0.0], ["Zn", 2.8, 0.04, 2.8], ["Zn", -2.81, 0.04, -2.81], ["Zn", -2.81, 0.03, 2.81], ["Zn", 2.81, 0.03, -2.82], ["Zn", 2.8, 2.83, 0.0], ["Zn", 0.0, 2.83, 2.8], ["Zn", -0.01, 2.83, -2.81], ["Zn", -2.81, 2.83, -0.01]]}}}, "notes": {"on all the methods": ["Charges from +2 to −2 were calculated, in a supercell of 54 atoms whose images lie 12.0 Å apart. There, at one mean-value k-point, away from Γ, VASP relaxed 21 defect structures with PBEsol, and then, with r²SCAN, the best at each charge that the defect held. A relaxation stops, often at its first step in the second functional, once it is predicted to gain under 4 meV more in the first or 8 meV in the second (16 after its first step), and that gain is counted. One that runs out of steps may have up to 50 meV left. The size correction (after Kumagai and Oba) uses a static permittivity of 9.5. Of the structures in PBEsol, 4 began from random distortions, at a charge of 0. Where PBEsol left other forms near the best there, the lowest few were relaxed in r²SCAN too. Last, one in PBEsol began from the best structure of a nearby charge. That stage found no clearly lower state that is counted.", "An electron that might trap itself beside it wasn't sought.", "Only the nearest neighbours are listed, so longer bonds may be left out.", "Every value leaves out spin–orbit coupling, which in r²SCAN narrows the host's gap by 0.12 eV (7%).", "The host was relaxed with its symmetry kept. On a coarser k-mesh that both codes took, VASP's gap with the supercell's PAW files differs from our DFT code's in HSE06 by −0.020 eV (−0.8%), and in DD-RSH-CAM by −0.033 eV (−1.1%).", "DD-RSH-CAM's share of exact exchange comes from the electronic permittivity in r²SCAN, and wasn't made self-consistent. Fitted to the screening in the random-phase approximation on r²SCAN's bands, its inverse range is 1.23 Å⁻¹.", "The search can still miss a lower structure. In 91 settled defects of a random sample, twelve further random starting structures at each charge that they held lowered the least energy at some Fermi level by over 0.1 eV in 11, in r²SCAN's first supercell. The median of those falls was 0.4 eV (17% of the gap), and the largest 1.9 eV. Counting unstable charges too, 27 of 424 states fell by over 0.1 eV. This record's values include no such further random structures.", "To scale any error here, 0.1 eV is 4.1% of this crystal's gap in HSE06. The tests and other runs of ours that the methods' notes cite mostly used earlier builds of the programs."], "on r²SCAN": ["Aligned by the mean electrostatic potential, HSE06's valence-band top lies 0.34 eV below r²SCAN's, and its conduction-band bottom 0.22 eV above r²SCAN's, whose gap is 1.86 eV with the supercell's settings. Unless it is said below, a deep level stays put while those edges move, so its depth changes by that edge's shift.", "With r²SCAN, VASP also relaxed the states that are stable or nearly so in a larger supercell, of 128 atoms whose images lie 16.0 Å apart, and corrected them likewise. That changed their energies by −0.03 eV at 0. The results include those changes, while the structures are the first cell's. Any other charge takes the change of the nearest one that was repeated. Counting from the valence-band top, the first cell alone gave no level in the gap.", "The defect is neutral at every Fermi level, with no level in the gap.", "At a charge of 0, it has 4 Se at 2.30 Å, where Zn had 4 Se at 2.45 Å.", "With the Fermi level at the valence-band top, the formation energy is 1.39 eV at a charge of +2. By these runs that charge is never stable, and in a larger cell the defect may not keep it.", "HSE06 often makes so wide a gap too narrow, by a few tenths of an eV or, in the widest, by over 2 eV, so levels may lie further from one edge or both than is given, and one just inside the true gap may be missed. The edges' error also passes into the formation energies of charged states, and of those with a shallow or localised carrier.", "The chemical potentials rest on energies at 0 K in r²SCAN, by our DFT code, of the elements, the host and any competing phases, each relaxed within its symmetry and searched for lower magnetic states in small cells. Those phases were picked from lists of known and predicted crystals by earlier calculations and learned potentials' estimates, so one may have been missed. Unmeasured cells that seem to be only the host with a little of the guest weren't counted.", "The formation energy depends only on the difference between the two chemical potentials, and other pairs may give the same."], "on HSE06": ["Our DFT code then relaxed the perfect cell and two of the defect's structures in HSE06, on the same lattice. The perfect cell's atoms hardly moved. The valence-band top is the perfect cell's highest level, moved by HSE06's step from its k-point to the true top, and the gap of 2.4 eV is HSE06's by our DFT code.", "At each structure's end our DFT code searched for a lower electronic state, with the net spin free. The atoms were held in that search, so it can miss a state that is lower only once they have moved. For the states that count it found none more than 0.03 eV lower.", "With r²SCAN, VASP also relaxed the states that are stable or nearly so in a larger supercell, of 128 atoms whose images lie 16.0 Å apart, and corrected them likewise. That changed their energies by −0.03 eV at 0. HSE06 wasn't run in that cell, and its energies at those charges are given the same changes. Any other charge takes the change of the nearest one that was repeated.", "The defect is neutral at every Fermi level, with no level found in the gap. No positive state was found to be stable in the gap. No negative state was found to be stable in the gap.", "Counting from the valence-band top, the study from r²SCAN's energies, in the same gap, has no level in the gap.", "At a charge of 0, it has 4 Se at 2.30 Å, where Zn had 4 Se at 2.45 Å.", "The defect's own relaxation in HSE06 gained 0.02 eV at +2 and 0.00 eV at 0.", "HSE06 often makes so wide a gap too narrow, by a few tenths of an eV or, in the widest, by over 2 eV, so levels may lie further from one edge or both than is given, and one just inside the true gap may be missed."], "on DD-RSH-CAM": ["Our DFT code then relaxed the perfect cell and two of the defect's structures in DD-RSH-CAM, on the same lattice. The perfect cell's atoms hardly moved. The valence-band top is the perfect cell's highest level, moved by DD-RSH-CAM's step from its k-point to the true top, and the gap of 3.1 eV is DD-RSH-CAM's by our DFT code. DD-RSH-CAM's share of exact exchange falls from 100% at short range to 16% at long range, which is the inverse of the crystal's electronic permittivity, and is half way between at 0.4 Å.", "At each structure's end our DFT code searched for a lower electronic state, with the net spin free. The atoms were held in that search, so it can miss a state that is lower only once they have moved. For the states that count it found none more than 0.03 eV lower.", "With r²SCAN, VASP also relaxed the states that are stable or nearly so in a larger supercell, of 128 atoms whose images lie 16.0 Å apart, and corrected them likewise. That changed their energies by −0.03 eV at 0. DD-RSH-CAM wasn't run in that cell, and its energies at those charges are given the same changes. Any other charge takes the change of the nearest one that was repeated.", "The defect is neutral at every Fermi level, with no level found in the gap. No positive state was found to be stable in the gap (though the crossing (+2/0) lies only 0.30 eV inside the valence band). No negative state was found to be stable in the gap.", "Counting from the valence-band top, the study from r²SCAN's energies, in HSE06's gap of 2.4 eV, has no level in the gap.", "At a charge of 0, it has 4 Se at 2.27 Å, where Zn had 4 Se at 2.45 Å.", "At a charge of +2 it can rearrange, but the best such structure that was found misses being stable by 0.61 eV where it comes nearest: it has 4 Se at 2.17 to 2.29 Å, where Zn had 4 Se at 2.45 Å, and lies 0.4 Å off the site, and 2 Se atoms have moved 0.8 Å towards the defect's site, and two Se have formed a bond of 2.38 Å.", "The defect's own relaxation in DD-RSH-CAM gained 0.04 eV at +2 and 0.01 eV at 0."]}, "run_times": ["HSE06 single point, with a search for lower states, in our DFT code (54 atoms): 165 s on 8 vCPUs (AMD EPYC).", "HSE06 relaxation, with a search for lower states, in our DFT code, 3 runs (54 atoms): 67 to 551 s each on 8 vCPUs (AMD EPYC, Intel Xeon).", "HSE06 band edges of the host in our DFT code (2 atoms): 4 s on 16 vCPUs (AMD EPYC).", "DD-RSH-CAM single point, with a search for lower states, in our DFT code (54 atoms): 207 s on 8 vCPUs (AMD EPYC).", "DD-RSH-CAM relaxation, with a search for lower states, in our DFT code, 3 runs (54 atoms): 143 to 877 s each on 8 vCPUs (AMD EPYC, Intel Xeon).", "DD-RSH-CAM band edges of the host in our DFT code (2 atoms): 8 s on 16 vCPUs (AMD EPYC).", "HSE06 single point of a reference in our DFT code, 2 runs (2 atoms): 12 to 15 s each on 8 vCPUs (AMD EPYC).", "r²SCAN single point, with a search for lower states, in our DFT code, 2 runs (54 atoms): 35 to 49 s each on 8 vCPUs (AMD EPYC).", "r²SCAN single point of a reference in our DFT code, 2 runs (2 atoms): 4 to 11 s each on 8 vCPUs (AMD EPYC, Intel Xeon)."]}